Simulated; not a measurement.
{"formula": "Nd2HoIn3Te6", "space_group": "C2/m", "property": "band gap", "method": {"name": "HSE06, without phonons or spin–orbit coupling", "program": "our DFT code", "known_error": "In our tests on six semiconductors with 4f electrons in the core, HSE06's gap was narrower than the measured one, mostly an edge of absorption, by 0.35 eV on average and by up to 0.6."}, "notes": ["Spin–orbit coupling, which is left out, may narrow or close this gap.", "In our tests on 257 tellurides, it took 0.2 eV off the gap in the median, and up to 0.6.", "Real 4f levels can lie within the gap, and absorb light below it.", "Coordinates of k are in the reciprocal axes of the conventional cell.", "The remaining notes are on the crystal's structure and ground state.", "Nd and Ho are calculated as trivalent, with their 4f electrons held in the core, so those moments and levels are left out. Their PAW files are pslibrary's, regenerated with an added f projector that was set by agreement with VASP.", "The ground state's values with spin–orbit coupling are our DFT code's without it, plus the changes that VASP finds in r²SCAN, since our DFT code can't add it with our PAW files that hold 4f electrons in the core."], "caution": "The crystal's structure or ground state is in some doubt; see the notes after the results.", "structure": {"cell": {"a": 7.688, "b": 13.31, "c": 8.419, "beta": 107.7}, "sites": [["Nd", "4g", 0, 0.3336, 0], ["Ho", "2a", 0, 0, 0], ["In", "2d", 0, 0.5, 0.5], ["In", "4h", 0, 0.1688, 0.5], ["Te", "4i", 0.2482, 0, 0.7716], ["Te", "8j", 0.2371, 0.1622, 0.2253]], "relaxed_in": "r²SCAN+rVV10", "starting_structure": "a calculated one from the Alexandria database"}, "values": {"band_gap_eV": 0.14, "gap_type": "indirect", "valence_top_at": "zone-boundary point k = (0, 0, 0.5)", "conduction_bottom_at": "zone-boundary point k = (0.5, 0.5, −0.5)", "least_direct_gap_eV": 1.0, "least_direct_gap_at": "zone-boundary point k = (0, 0, 0.5)", "band_gap_with_spin_orbit_eV": null}, "ground_state": {"method": "r²SCAN+rVV10", "program": "our DFT code", "energy_above_hull_meV_per_atom": 38, "band_gap_eV": 0.0, "band_gap_with_spin_orbit_eV": 0.0, "magnetic_order_without_4f_moments": "none"}, "notes_on_the_results": {"notes": ["The gap with spin–orbit coupling isn't calculated, since our PAW files with 4f electrons in the core are only scalar-relativistic. The change that VASP finds in the ground state's gap can't stand in for it, since that gap is closed or may be inverted.", "The remaining notes are on the crystal's structure and ground state.", "The ground state's bands, in r²SCAN+rVV10, touch or overlap only slightly, and that functional can close a real gap."]}, "run_times": {"this_property": ["Our DFT code, HSE06 single point with band energies (12 atoms, 36 k-points, bands at 4 k-points): 2.9 min on 32 vCPUs (Intel Xeon)."]}}